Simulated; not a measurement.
{"formula": "CaGa4O7", "space_group": "Pmn2_1", "property": "electronic permittivity and Born charges", "method": {"name": "HSE06 perturbation theory, with the ions held, on the structure from r²SCAN", "program": "dft", "known_error": "In our tests of HSE06 on 19 crystals without moments, the electronic permittivity was typically 2% from the measured one, and at worst 35% too low."}, "notes": ["The indices and the reflectance, at normal incidence, hold well below the gap and above the vibrations, and the polarisability is by Clausius and Mossotti's relation. A single permittivity is a mean over directions, and the single index and the reflectance follow from the mean electronic permittivity. The principal indices are listed lowest first, and the birefringence is their spread.", "Tensors have x along a and y in the plane of a and b, and a Born tensor is that of the atom at its site's listed position, with a row for each direction of the field. An element's sites are numbered in the structure's order.", "The structure's stability wasn't tested in HSE06.", "The remaining notes are on the crystal's structure and ground state.", "The gap in r²SCAN is typically 20 to 30% too narrow, by our tests."], "caution": "Some of these results are doubtful; see the notes after them.", "structure": {"cell": {"a": 13.138, "b": 5.233, "c": 4.945}, "sites": [["Ca", "2a", 0, 0.057, 0], ["Ga", "4b", 0.1176, 0.6608, 0.462], ["Ga", "4b", 0.2483, 0.1752, 0.4467], ["O", "2a", 0, 0.802, 0.3426], ["O", "4b", 0.124, 0.7597, 0.8193], ["O", "4b", 0.129, 0.3279, 0.3617], ["O", "4b", 0.23, 0.8387, 0.3195]], "relaxed_in": "r²SCAN", "starting_structure": "a calculated one from the Alexandria database"}, "values": {"electronic_permittivity": 2.94, "refractive_index": 1.71, "principal_refractive_indices": [1.707, 1.716, 1.72], "birefringence": 0.013, "reflectance_below_the_gap": 0.069, "electronic_polarisability_Å3_per_formula_unit": 15.9, "electronic_permittivity_tensor": [[2.94, 0, 0], [0, 2.91, 0], [0, 0, 2.96]], "born_charges_e": [{"site": "Ca", "mean": 2.5, "tensor": [[2.61, 0, 0], [0, 2.32, 0.04], [0, 0.12, 2.56]]}, {"site": "Ga1", "mean": 2.71, "tensor": [[2.73, -0.28, 0.23], [0.1, 2.77, 0.18], [-0.08, 0.05, 2.62]]}, {"site": "Ga2", "mean": 2.63, "tensor": [[2.47, 0.08, 0.18], [-0.2, 2.58, -0.07], [-0.15, 0.12, 2.82]]}, {"site": "O1", "mean": -1.96, "tensor": [[-2.56, 0, 0], [0, -1.56, 0.36], [0, 0.43, -1.77]]}, {"site": "O2", "mean": -1.85, "tensor": [[-1.94, 0.08, -0.18], [-0.08, -1.42, -0.29], [-0.21, -0.37, -2.2]]}, {"site": "O3", "mean": -1.79, "tensor": [[-1.75, 0.32, -0.15], [0.42, -2.26, -0.17], [-0.07, -0.12, -1.35]]}, {"site": "O4", "mean": -1.97, "tensor": [[-1.55, -0.4, 0.26], [-0.37, -2.05, -0.16], [0.37, -0.1, -2.29]]}]}, "ground_state": {"method": "r²SCAN", "program": "dft", "energy_above_hull_meV_per_atom": 109, "magnetic_order": "none"}, "notes_on_the_results": {"notes": ["Those differ slightly, which adds to the error of any difference between the runs, and can by itself fail a check.", "The field's k-mesh was a little too coarse. So HSE06's response is corrected by two thirds of the change that r²SCAN shows from that mesh to a converged one, since HSE06's electronic permittivity changed by about that share in our tests. Uncorrected, the mean electronic permittivity is 2.92.", "The remaining notes are on the crystal's structure and ground state.", "The crystal lies 109 meV per atom above another structure of this formula, a measured one (COD 2002230) in space group C2/c."]}, "run_times": {"this_property": ["HSE06 single point (24 atoms, 8 k-points): 26 s on 16 vCPUs (Intel Xeon).", "HSE06 DFPT permittivity and Born charges with their ground state (24 atoms, 8 k-points): 11 min on 16 vCPUs (AMD EPYC).", "r²SCAN DFPT permittivity and Born charges with their ground state (24 atoms, 8 k-points): 36 s on 16 vCPUs (AMD EPYC).", "r²SCAN DFPT permittivity and Born charges with their ground state (24 atoms, 32 k-points, further k-points of its own for the field's response): 32 s on 16 vCPUs (AMD EPYC).", "Together these used 3.4 vCPU-hours."]}}